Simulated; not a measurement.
{"formula": "Sc2Fe3Pt", "space_group": "P6_3/mmc", "property": "relaxed structure and formation energy", "method": {"name": "r²SCAN", "program": "dft", "known_error": "On magnetic metals in our tests, it missed measured formation enthalpies by 0.08 eV per atom and volumes by 2% on average. Its competing phases and elements may have used any of our builds. Put on one zero, their energies agreed within 0.13 meV per atom in nine of ten, but about one magnetic run in fifty ended in another state."}, "notes": ["A learned potential took the relaxation's first steps, and DFT finished it. No distortion of lower symmetry was looked for, except any that an order of spins or orbitals brings, so the crystal may be unstable against one.", "The values with spin–orbit coupling rest on a further run, with no atom moved and the spins started along c. All the others leave it out.", "The hull is built from a list of measured and predicted phases of these elements, in the same method. Most of those were relaxed by a learned potential and then loosely by DFT, which in a few left the potential's cell as it was.", "In our tests the cohesive energies of 22 transition metals missed by 0.4 eV per atom on average, and a compound carries its elements' errors in proportion.", "The states at the Fermi level are averaged over about 0.1 eV.", "The formation energy is relative to hcp Sc (ferromagnetic in r²SCAN, unlike the real metal; the moments lower that metal by about 40 meV per Sc atom), ferromagnetic bcc Fe and fcc Pt.", "Our list of phases has no other structure of this formula, so none was compared.", "r²SCAN puts the magnetic metals Cr, Fe and Co too low in energy beside many of their compounds, so one that has been made can seem unstable, most of all where that element is among its competing phases. In our tests, the formation energies of CoSb, Co₂P, Zr₂Co, HfCo₂, FeGe, FeSi and Cr₃Si lay about 0.1 to 0.2 eV per atom above measured ones, but those of Pt's alloys with Cr or Fe (CrPt₃, FePt, FePt₃ and Fe₃Pt) lay about as far below.", "r²SCAN can give a metal moments that are too large, or that the real one lacks, and can choose the wrong order."], "structure": {"cell": {"a": 5.004, "c": 8.543}, "sites": [["Sc", "4f", "1/3", "2/3", 0.0631], ["Fe", "6h", 0.8278, 0.6556, 0.25], ["Pt", "2a", 0, 0, 0]], "relaxed_in": "r²SCAN", "before_relaxation": {"source": "a calculated one from the Alexandria database", "space_group": "P6_3/mmc", "cell": {"a": 4.959, "c": 8.526}, "sites": [["Sc", "4f", "1/3", "2/3", 0.0664], ["Fe", "6h", 0.8267, 0.6534, 0.25], ["Pt", "2a", 0, 0, 0]]}}, "values": {"formation_energy_eV_per_atom": -0.477, "energy_above_hull_meV_per_atom": 47, "cohesive_energy_eV_per_atom": 5.1, "band_gap_eV": 0.0, "states_at_fermi_level_per_eV_per_atom": 0.61, "unenhanced_sommerfeld_coefficient_mJ_per_K2_per_mol_of_atoms": 1.43, "density_g_per_cm3": 8.11, "volume_Å3_per_atom": 15.44, "magnetic_order": "ferrimagnetic", "kind_of_order_is_decided_in_this_method": true, "net_moment_μB_per_formula_unit": 6.48, "formation_energy_with_spin_orbit_eV_per_atom": -0.48, "band_gap_with_spin_orbit_eV": 0.0, "states_at_fermi_level_with_spin_orbit_per_eV_per_atom": 0.61, "dimensions_of_bonding": 3, "is_polar": false, "nearest_neighbours_Å": {"Fe–Fe": 2.42, "Fe–Pt": 2.61, "Sc–Pt": 2.94}, "neighbours": {"Sc": "3 Pt at 2.94 Å, 9 Fe (6 at 2.97 and 3 at 3.02 Å) and 4 Sc (3 at 3.08 and 1 at 3.19 Å)", "Fe": "4 Fe (2 at 2.42 and 2 at 2.59 Å), 2 Pt at 2.61 Å and 6 Sc (4 at 2.97 and 2 at 3.02 Å) [icosahedron]", "Pt": "6 Fe at 2.61 Å and 6 Sc at 2.94 Å [icosahedron]"}, "lowest_mixture_of_other_formulas": [{"formula": "Sc6Fe23", "space_group": "Fm-3m", "share_of_atoms": 0.63, "formation_energy_eV_per_atom": -0.105, "structure_is_by_analogy": true}, {"formula": "ScPt", "space_group": "Cmcm", "share_of_atoms": 0.188, "formation_energy_eV_per_atom": -1.32, "structure_is_from": "OQMD"}, {"formula": "Sc3Pt2", "space_group": "P-3m1", "share_of_atoms": 0.181, "formation_energy_eV_per_atom": -1.157, "structure_is_from": "OQMD"}], "energy_above_that_mixture_meV_per_atom": 47}, "notes_on_the_results": {"notes": ["The ScPt in the mixture lies 15 meV per atom below a measured form, which is in space group Pm-3m (COD 1523662)."]}, "run_times": {"relaxation_and_ground_state": ["The learned potential PET-OMat, first guess at the structure, which DFT may not use (12 atoms): 11 s on 4 vCPUs (AMD EPYC).", "r²SCAN single point (12 atoms, 75 k-points, spin-polarised): 20 s on 4 vCPUs (AMD EPYC).", "r²SCAN relaxation, 3 runs (spin-polarised): from 18 s (12 atoms, 320 k-points, 6 steps) to 45 s (24 atoms, 192 k-points, 5 steps) on 16 vCPUs (AMD EPYC), summing to 98 s.", "r²SCAN single point, 5 runs (12 atoms, light settings): from 11 s (320 k-points) to 23 s (320 k-points, spin-polarised) on 4 vCPUs (AMD EPYC), summing to 89 s.", "r²SCAN single point, 9 runs (spin-polarised): from 15 s (24 atoms, 160 k-points, light settings) to 38 s (24 atoms, 300 k-points) on 16 vCPUs (AMD EPYC), summing to 3.1 min.", "r²SCAN single point with band energies (12 atoms, 600 k-points, bands at 125 k-points, spin-polarised): 26 s on 16 vCPUs (AMD EPYC).", "r²SCAN single point with density of states (12 atoms, 144 k-points, 1,152-point k-mesh for the density of states, spin-polarised): 15 s on 16 vCPUs (AMD EPYC).", "r²SCAN+SOC single point with density of states (12 atoms, 144 k-points, 1,152-point k-mesh for the density of states): 31 s on 16 vCPUs (AMD EPYC).", "Together these used 1.7 vCPU-hours."]}}